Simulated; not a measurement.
{"formula": "LiPbI3", "space_group": "P2_1/m", "property": "relaxed structure and formation energy", "method": {"name": "r²SCAN+rVV10", "program": "dft"}, "notes": ["A learned potential took the relaxation's first steps, and DFT finished it. No distortion of lower symmetry was looked for, except any that an order of spins or orbitals brings, so the crystal may be unstable against one.", "The values with spin–orbit coupling rest on a further run, with no atom moved. All the others leave it out. In our tests on four compounds of Pb, formation energies lay 0.12 eV per atom below measured enthalpies on average without the coupling, and 0.03 below with it.", "The hull is built from a list of measured and predicted phases of these elements, in the same method. Most of those were relaxed by a learned potential and then loosely by DFT, which in a few left the potential's cell as it was.", "Without spin–orbit coupling, which lowers free atoms of Tl, Pb, Bi and Po, the cohesive energy is too high.", "A label such as I1 counts that element's sites, in the structure's order.", "The formation energy is relative to bcc Li, fcc Pb and solid I₂.", "Without spin–orbit coupling, the gap in r²SCAN+rVV10 of a halide of Tl or Pb is typically about 10% too narrow.", "With spin–orbit coupling a gap in r²SCAN+rVV10 is usually too narrow, so it needn't be nearer the real one than the gap without."], "caution": "Some of these results are doubtful; see the notes after them.", "structure": {"cell": {"a": 7.645, "b": 4.639, "c": 10.892, "beta": 91.78}, "sites": [["Li", "2e", 0.1222, 0.25, 0.412], ["Pb", "2e", 0.4063, 0.25, 0.8316], ["I", "2e", 0.0439, 0.25, 0.6627], ["I", "2e", 0.4636, 0.25, 0.3452], ["I", "2e", 0.7603, 0.25, -0.0046]], "relaxed_in": "r²SCAN+rVV10", "before_relaxation": {"source": "a calculated one from the Alexandria database", "space_group": "P2_1/m", "cell": {"a": 7.977, "b": 4.72, "c": 11.127, "beta": 91.8}, "sites": [["Li", "2e", 0.1034, 0.25, 0.4033], ["Pb", "2e", 0.4204, 0.25, 0.8264], ["I", "2e", 0.065, 0.25, 0.6561], ["I", "2e", 0.4359, 0.25, 0.3394], ["I", "2e", 0.7441, 0.25, 0.0055]]}}, "values": {"formation_energy_eV_per_atom": -0.966, "energy_above_hull_meV_per_atom": 19, "cohesive_energy_eV_per_atom": 2.78, "band_gap_eV": 2.96, "gap_is_direct": false, "least_direct_gap_eV": 3.02, "density_g_per_cm3": 5.12, "volume_Å3_per_atom": 38.61, "magnetic_order": "none", "formation_energy_with_spin_orbit_eV_per_atom": -0.907, "band_gap_with_spin_orbit_eV": 2.17, "least_direct_gap_with_spin_orbit_eV": 2.17, "dimensions_of_bonding": 3, "is_polar": false, "nearest_neighbours_Å": {"Li–I": 2.73, "Pb–I": 3.19}, "neighbours": {"Li": "4 I (1 at 2.73, 2 at 2.76 and 1 at 2.81 Å) [LiI₄ tetrahedron, angles 100 to 119°]", "Pb": "6 I (3 at 3.19, 2 at 3.27 and 1 at 3.28 Å) [PbI₆ octahedron, angles 86 to 94°]", "I1": "3 Li (2 at 2.76 and 1 at 2.81 Å) and 1 Pb at 3.28 Å", "I2": "1 Li at 2.73 Å and 2 Pb at 3.19 Å", "I3": "3 Pb (1 at 3.19 and 2 at 3.27 Å)"}, "shortest_distances_of_other_pairs_Å": {"Li–Li": 3.57}, "lowest_mixture_of_other_formulas": [{"formula": "PbI2", "space_group": "P6_3mc", "share_of_atoms": 0.6, "formation_energy_eV_per_atom": -0.732, "structure_is_from": "the Materials Project"}, {"formula": "LiI", "space_group": "Fm-3m", "share_of_atoms": 0.4, "formation_energy_eV_per_atom": -1.365, "structure_is_from": "the Materials Project"}], "energy_above_that_mixture_meV_per_atom": 19}, "notes_on_the_results": {"notes": ["Through its 4 I, Li shares edges with 2 Li, and corners with 2 Li (Li–I–Li 115°) and 5 Pb. Through its 6 I, Pb shares edges with 4 Pb, and corners with 5 Li.", "Learned potentials relaxed some other structures of this formula and put them higher, and DFT didn't calculate them, so one may still be lower.", "No moments survive from a start with parallel spins.", "The band gap is indirect, from a point near k = (0.07, 0.3, 0.3) to the zone-boundary point k = (0, 0, 0.5). The least direct gap lies at the zone-boundary point k = (0, 0, 0.5). Here k is in the reciprocal axes of the conventional cell."], "on_the_method": {"known_error": "On compounds with a large volume per atom in our tests, it missed measured formation enthalpies by 0.06 eV per atom and volumes by 1.7% on average. Its competing phases and elements may have used any of our builds. Put on one zero, their energies agreed within 0.13 meV per atom in nine of ten, but about one magnetic run in fifty ended in another state."}}, "run_times": {"relaxation_and_ground_state": ["The learned potential PET-MAD, first guess at the structure, which DFT may not use (10 atoms): 14 s on 4 vCPUs (AMD EPYC).", "r²SCAN+rVV10 single point, 2 runs (10 atoms): 10 s (18 k-points) and 16 s (24 k-points, spin-polarised) on 4 vCPUs (Intel Xeon).", "r²SCAN+rVV10 relaxation, 2 runs (10 atoms): 17 s (24 k-points, 9 steps) and 26 s (96 k-points, 2 steps) on 4 vCPUs.", "r²SCAN+rVV10 single point with band energies, 3 runs (10 atoms, 24 k-points): from 9 s (bands at 15 k-points) to 30 s (bands at 69 k-points) on 4 vCPUs (Intel Xeon 6975P-C), summing to 62 s.", "r²SCAN+rVV10+SOC single point with band energies (10 atoms, 18 k-points, bands at 11 k-points): 18 s on 4 vCPUs (AMD EPYC 9R45).", "r²SCAN+rVV10+SOC single point with band energies (10 atoms, 18 k-points, with a search for the band edges over many further k-points): 11 s on 16 vCPUs (Intel Xeon 6975P-C).", "Together these used 14 vCPU-minutes."]}}